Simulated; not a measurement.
{"formula": "BaTiO3", "space_group": "P2_1/m", "property": "Bader charges", "method": {"name": "r²SCAN, with Bader's analysis of the density", "program": "our DFT code", "known_error": "In our tests on over 100 crystals, our DFT code's and VASP's mean charges of an element differed by 0.01 e in the median, and by about 0.3 e at most, in perchlorates, where our DFT code's match a calculation with all the electrons."}, "notes": ["A Bader charge is not an oxidation state: in a salt it's usually smaller, and in an alloy it also counts how the atoms share the space.", "Our own script averages the atoms' charges, and gives any maximum of the density on a bond between two like atoms of a non-metal or metalloid to those atoms.", "The remaining notes are on the crystal's structure and ground state.", "The crystal lies 74 meV per atom above another structure of this formula, a measured one (COD 9016624) in space group R3m.", "In a wide-gap oxide of Ti, V, Nb, Ta, Mo or W, the gap in r²SCAN is typically 0 to 15% below the measured edge of absorption, by our tests."], "values": {"mean_charges_e": {"Ba": 1.63, "Ti": 2.22, "O": -1.28}, "mean_basin_volumes_Å3": {"Ba": 26.9, "Ti": 7.8, "O": 17.8}}, "structure": {"cell": {"a": 5.666, "b": 5.338, "c": 6.727, "beta": 109.06}, "sites": [["Ba", "2e", 0.0494, 0.25, 0.252], ["Ti", "2e", 0.4199, 0.25, 0.9082], ["O", "2e", 0.183, 0.25, 0.6616], ["O", "4f", 0.3151, 0.5022, 0.0636]], "relaxed_in": "r²SCAN", "starting_structure": "a calculated one from the Alexandria database"}, "ground_state": {"method": "r²SCAN", "program": "our DFT code", "energy_above_hull_meV_per_atom": 74, "magnetic_order": "none"}, "notes_on_the_results": {"notes": ["The basins leave out 8% of the cell, where the density is under 0.001 electrons per bohr³."]}, "run_times": {"this_property": ["Our DFT code, r²SCAN single point with Bader charges (10 atoms, 200 k-points): 19 s on 4 vCPUs (AMD EPYC)."]}}